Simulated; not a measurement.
{"material": "amorphous Hf₀.₈Y₀.₂O₁.₁₆N₀.₅ on monolayer WSe₂", "family": "amorphous insulators on monolayer channels", "design": {"channel": "WSe2", "host": "Hf", "guest": "Y", "share": 0.2, "nitrogen": 0.3}, "what": "one periodic stack of amorphous Hf₀.₈Y₀.₂O₁.₁₆N₀.₅ and monolayer WSe₂, with two interfaces", "formula": "Hf36W12Y9H8N23O55Se24", "method": "A stack is periodic, with one perfect trigonal prismatic sheet of 12 formula units between the two faces of a film of the insulator. The film was melted and quenched alone by the learned potential PET-MAD, with every mass set to 25 u, and four hydrogens on each face, which extra anions balance (two H₂O in an oxide). Restraints kept it within 21 Å, the anions apart, and each hydrogen on an anion near its face. That potential, with D3's dispersion, laid the sheet on the film and set the stack's height. Then r²SCAN+rVV10 relaxed its atoms for up to about eight steps at Γ, and r²SCAN at one other k-point lined up the sheet and the film's middle by the potentials at their atoms. The insulator's edges are medians over 6 cells of the glass alone, which PET-MAD quenched and r²SCAN relaxed. They are from PBE0 with 1/ε∞ of exact exchange, in one snapshot of PET-MAD's zero-point and 300 K vibrations. The sheet is cut from the 2H crystal, as r²SCAN+rVV10 relaxes that. Its edges are the free sheet's in HSE06, each moved as spin–orbit coupling moves r²SCAN's. The code is our DFT code, but for the crystal, the spin–orbit shifts and the glass's ε∞, which are VASP's.", "check_against_measurements": {"summary": "This method failed its check, against 20 barriers for holes by photoemission on MoS₂ and WS₂ of one or more layers. A change of insulator was 1.31 eV off (root mean square), where 0.5 was allowed and predicting no change gives 1.28. The values were 1.0 eV off, and the worst, one each of TiO₂ and ZnO, 2.5 eV. Three changes of channel on silica were 0.95 eV off, against 0.57. Six conduction edges by internal photoemission were from 0.4 eV too low to 1.4 eV too high. These figures are from before hydrogen was tethered to the anions in the melt. The channel's gap, which the barrier for electrons subtracts, is unchecked, as are the density, the permittivity and the bonds.", "properties": {}}, "caveats": ["The barriers rest on the dipoles of the film's faces, which the potential and the assumed amount of hydrogen set, and the standard errors leave that out. The potential feels no long-range field, and nothing keeps a film unpolarised. So a stack's barriers are for the film's middle, between faces whose own can differ by 2 eV. An insulator that is grown on a sheet may meet it quite differently, and its screening of the sheet's gap isn't included.", "A stack has a gap if r²SCAN gives it over 0.3 eV at its one k-point. The others are averaged in, and the mean is unsound if they are the majority.", "By our own rule, a cell is partly crystallised if its cations' strongest Bragg peak is over half a perfect crystal's. Glassy ones have 0.15 to 0.4 of it, and some lie between.", "The hybrid's gaps of these glasses can miss those of real films by about 2 eV either way. Silica's is 9.9 eV against a measured 8.9 (Afanas'ev and Stesmans, 2000).", "The quick quench leaves defects in some films, such as molecules of water, or silicon with under four anions."], "this_stack": {"electron_barrier_ev": 1.948, "hole_barrier_ev": 0.561, "r2scan_gap_at_one_k_point_ev": 1.662}, "mean_of_all_stacks": {"electron_barrier_ev": 1.687, "hole_barrier_ev": 0.821, "percent_with_a_gap": 100.0}, "partly_crystallised": false, "strongest_bragg_peak_of_the_cations": 0.434, "closest_pair_across_without_hydrogen": {"atoms": "Se–O", "angstrom": 2.91}, "hydrogens_on_no_anion": 0, "oxygens_with_two_or_more_hydrogens": 1, "quench_ps": 13.8, "structure_from_learned_potential": {"lattice_angstrom": [[11.424, 0.0, 0.0], [-5.712, 9.894, 0.0], [0.0, 0.0, 24.178]], "sites_fractional": [["W", 0.1805, 0.6673, 0.0644], ["Se", 0.8441, 0.3316, 0.9962], ["Se", 0.8487, 0.3357, 0.1343], ["W", 0.3464, 0.0002, 0.0655], ["Se", 0.0123, 0.6664, 0.9959], ["Se", 0.0118, 0.6666, 0.1317], ["W", 0.1825, 0.1664, 0.0648], ["Se", 0.8452, 0.8325, 0.9966], ["Se", 0.8479, 0.8327, 0.135], ["W", 0.3475, 0.4999, 0.0652], ["Se", 0.0129, 0.1649, 0.9966], ["Se", 0.0168, 0.1689, 0.1318], ["W", 0.5115, 0.8306, 0.067], ["Se", 0.1809, 0.5001, 0.9957], ["Se", 0.1792, 0.5003, 0.133], ["W", 0.5131, 0.3332, 0.0661], ["Se", 0.1811, 0.9999, 0.9958], ["Se", 0.1796, 0.9994, 0.1341], ["W", 0.68, 0.6662, 0.0664], ["Se", 0.3482, 0.3333, 0.9965], ["Se", 0.3462, 0.3333, 0.1343], ["W", 0.8485, 0.998, 0.0664], ["Se", 0.5151, 0.6673, 0.9975], ["Se", 0.512, 0.6646, 0.1355], ["W", 0.6802, 0.1693, 0.0669], ["Se", 0.3489, 0.8349, 0.9967], ["Se", 0.3444, 0.8323, 0.1344], ["W", 0.8445, 0.4984, 0.0648], ["Se", 0.5142, 0.1669, 0.9972], ["Se", 0.512, 0.1662, 0.1351], ["W", 0.0132, 0.8347, 0.0647], ["Se", 0.6781, 0.4996, 0.9969], ["Se", 0.6802, 0.4994, 0.1349], ["W", 0.0126, 0.3344, 0.0642], ["Se", 0.681, 0.9997, 0.0015], ["Se", 0.6807, 0.0002, 0.1352], ["Y", 0.0574, 0.898, 0.6472], ["Hf", 0.1122, 0.7389, 0.4378], ["N", 0.6753, 0.3675, 0.6584], ["Hf", 0.6044, 0.9835, 0.507], ["Y", 0.1481, 0.0574, 0.7894], ["N", 0.5617, 0.6839, 0.3447], ["O", 0.9593, 0.0216, 0.4567], ["Y", 0.6958, 0.0007, 0.6935], ["N", 0.3672, 0.2972, 0.7552], ["Hf", 0.3147, 0.7763, 0.6056], ["O", 0.1234, 0.0749, 0.701], ["Hf", 0.9277, 0.1541, 0.5751], ["Y", 0.7591, 0.6986, 0.7974], ["Hf", 0.7569, 0.7867, 0.5853], ["O", 0.7266, 0.8375, 0.6642], ["Hf", 0.2298, 0.2783, 0.6857], ["O", 0.1859, 0.9816, 0.5738], ["O", 0.8171, 0.1241, 0.7652], ["N", 0.589, 0.5942, 0.6065], ["N", 0.5612, 0.2139, 0.5613], ["O", 0.4768, 0.9406, 0.3477], ["O", 0.8094, 0.107, 0.3464], ["O", 0.3431, 0.3661, 0.3617], ["Hf", 0.8427, 0.9712, 0.3939], ["Hf", 0.6475, 0.1063, 0.3784], ["N", 0.1917, 0.4428, 0.815], ["N", 0.0272, 0.6763, 0.3605], ["O", 0.0087, 0.6168, 0.8465], ["O", 0.2502, 0.8755, 0.6597], ["N", 0.9446, 0.4047, 0.3356], ["O", 0.566, 0.203, 0.3365], ["Hf", 0.8235, 0.4436, 0.8158], ["N", 0.2438, 0.7043, 0.771], ["O", 0.6161, 0.9967, 0.8804], ["O", 0.2982, 0.6335, 0.3467], ["Y", 0.1808, 0.1733, 0.4091], ["N", 0.1306, 0.2882, 0.6084], ["O", 0.3104, 0.8114, 0.4281], ["Hf", 0.0338, 0.8805, 0.3356], ["Hf", 0.0554, 0.9599, 0.5129], ["O", 0.9126, 0.1802, 0.2471], ["N", 0.641, 0.4708, 0.41], ["O", 0.8686, 0.2998, 0.8472], ["N", 0.9362, 0.9733, 0.574], ["Hf", 0.3709, 0.9007, 0.7337], ["Hf", 0.8662, 0.529, 0.6873], ["O", 0.3932, 0.1973, 0.4058], ["Hf", 0.5436, 0.2933, 0.7319], ["O", 0.4661, 0.8453, 0.6707], ["Hf", 0.8471, 0.4875, 0.3774], ["O", 0.7437, 0.5471, 0.8609], ["O", 0.7346, 0.5162, 0.751], ["O", 0.8902, 0.7874, 0.2757], ["O", 0.7073, 0.6893, 0.5047], ["O", 0.6209, 0.8365, 0.5475], ["O", 0.0749, 0.2967, 0.7239], ["Hf", 0.5698, 0.408, 0.597], ["O", 0.4744, 0.6489, 0.452], ["O", 0.7364, 0.8479, 0.8499], ["O", 0.2034, 0.1556, 0.4967], ["O", 0.0398, 0.1315, 0.8354], ["O", 0.2748, 0.4519, 0.5221], ["N", 0.6334, 0.2692, 0.7998], ["O", 0.7547, 0.4451, 0.5342], ["N", 0.1529, 0.935, 0.4154], ["O", 0.9673, 0.5263, 0.4566], ["Hf", 0.6471, 0.6476, 0.4286], ["Hf", 0.9267, 0.3196, 0.4619], ["O", 0.3206, 0.487, 0.7081], ["N", 0.648, 0.9308, 0.4264], ["N", 0.3699, 0.6362, 0.5938], ["Hf", 0.5227, 0.351, 0.3467], ["O", 0.5201, 0.0735, 0.447], ["Y", 0.197, 0.6038, 0.8633], ["Hf", 0.3524, 0.003, 0.3902], ["Hf", 0.2763, 0.2917, 0.5546], ["N", 0.7921, 0.1513, 0.5098], ["Hf", 0.3736, 0.5122, 0.3139], ["Hf", 0.0037, 0.2639, 0.3276], ["N", 0.7939, 0.151, 0.628], ["N", 0.0211, 0.0551, 0.3427], ["O", 0.171, 0.4159, 0.2888], ["O", 0.1502, 0.6786, 0.2451], ["Hf", 0.4663, 0.7777, 0.3914], ["Hf", 0.545, 0.8067, 0.8271], ["O", 0.0466, 0.282, 0.4109], ["N", 0.9575, 0.4824, 0.7482], ["O", 0.1703, 0.5896, 0.6558], ["O", 0.4663, 0.4539, 0.867], ["Hf", 0.0757, 0.7391, 0.7799], ["Y", 0.3906, 0.0809, 0.6133], ["Hf", 0.156, 0.5175, 0.7311], ["O", 0.4336, 0.9306, 0.5578], ["Y", 0.5022, 0.6659, 0.6746], ["Hf", 0.6815, 0.1279, 0.8165], ["O", 0.8912, 0.7052, 0.6013], ["O", 0.7389, 0.4992, 0.3127], ["Hf", 0.75, 0.2892, 0.5931], ["Y", 0.5746, 0.2911, 0.476], ["Hf", 0.1629, 0.4843, 0.5853], ["O", 0.9964, 0.7624, 0.4965], ["O", 0.4756, 0.4076, 0.521], ["O", 0.2399, 0.9626, 0.3117], ["N", 0.5446, 0.6622, 0.7746], ["O", 0.9259, 0.4766, 0.6149], ["O", 0.979, 0.8445, 0.8011], ["N", 0.5464, 0.951, 0.7749], ["O", 0.2416, 0.933, 0.7821], ["Hf", 0.1175, 0.5814, 0.3137], ["Hf", 0.3825, 0.4671, 0.795], ["Hf", 0.0029, 0.2603, 0.8019], ["O", 0.9818, 0.727, 0.7064], ["O", 0.8194, 0.7784, 0.3802], ["O", 0.9988, 0.3653, 0.5374], ["Hf", 0.4792, 0.6067, 0.5361], ["O", 0.7571, 0.2967, 0.4211], ["Hf", 0.7087, 0.6534, 0.3012], ["N", 0.3768, 0.2819, 0.6263], ["O", 0.4636, 0.1042, 0.7023], ["O", 0.1458, 0.6576, 0.5512], ["O", 0.5162, 0.4776, 0.2785], ["Hf", 0.9408, 0.5991, 0.5484], ["O", 0.4038, 0.7012, 0.8791], ["H", 0.8274, 0.0967, 0.2479], ["H", 0.0952, 0.6768, 0.2143], ["H", 0.9591, 0.182, 0.2124], ["H", 0.2735, 0.9461, 0.2778], ["H", 0.8147, 0.9319, 0.8607], ["H", 0.6457, 0.4939, 0.8675], ["H", 0.6494, 0.0047, 0.9179], ["H", 0.4661, 0.5071, 0.8979]]}, "structure_after_r2scan": {"lattice_angstrom": [[11.424, 0.0, 0.0], [-5.712, 9.894, 0.0], [0.0, 0.0, 24.178]], "sites_fractional": [["W", 0.2779, 0.6868, 0.0588], ["Se", 0.9429, 0.3516, 0.9896], ["Se", 0.9431, 0.355, 0.1284], ["W", 0.4436, 0.0193, 0.0596], ["Se", 0.1106, 0.6855, 0.9887], ["Se", 0.1099, 0.6876, 0.1253], ["W", 0.2777, 0.1871, 0.0595], ["Se", 0.942, 0.8528, 0.9884], ["Se", 0.9444, 0.8518, 0.1278], ["W", 0.443, 0.518, 0.0593], ["Se", 0.1105, 0.1864, 0.9903], ["Se", 0.1098, 0.1854, 0.1283], ["W", 0.6078, 0.8514, 0.0593], ["Se", 0.2753, 0.5174, 0.9905], ["Se", 0.2765, 0.5199, 0.1284], ["W", 0.61, 0.3534, 0.0598], ["Se", 0.2787, 0.0217, 0.9896], ["Se", 0.2749, 0.0179, 0.1278], ["W", 0.7773, 0.6865, 0.0585], ["Se", 0.444, 0.3521, 0.9902], ["Se", 0.4434, 0.3528, 0.1291], ["W", 0.9441, 0.0181, 0.0592], ["Se", 0.609, 0.6857, 0.9899], ["Se", 0.6101, 0.6853, 0.1282], ["W", 0.777, 0.1872, 0.0597], ["Se", 0.4431, 0.8537, 0.9902], ["Se", 0.4422, 0.8521, 0.1288], ["W", 0.9424, 0.5189, 0.058], ["Se", 0.6101, 0.1869, 0.9906], ["Se", 0.6101, 0.1865, 0.1288], ["W", 0.1094, 0.8539, 0.0572], ["Se", 0.7752, 0.5188, 0.9894], ["Se", 0.7782, 0.5209, 0.1282], ["W", 0.1087, 0.3523, 0.0596], ["Se", 0.7778, 0.0193, 0.9917], ["Se", 0.7756, 0.0178, 0.1279], ["Y", 0.0285, 0.9016, 0.6501], ["Hf", 0.0866, 0.7307, 0.4443], ["N", 0.6508, 0.36, 0.6597], ["Hf", 0.5766, 0.9767, 0.5095], ["Y", 0.1301, 0.0596, 0.7962], ["N", 0.5321, 0.6744, 0.3482], ["O", 0.9089, 0.9892, 0.4593], ["Y", 0.6662, 0.9933, 0.6956], ["N", 0.3352, 0.2905, 0.7612], ["Hf", 0.2825, 0.765, 0.606], ["O", 0.0936, 0.0693, 0.7075], ["Hf", 0.8991, 0.1426, 0.5761], ["Y", 0.7451, 0.7105, 0.7847], ["Hf", 0.7246, 0.7775, 0.5872], ["O", 0.6973, 0.8275, 0.6677], ["Hf", 0.2025, 0.2731, 0.6912], ["O", 0.1768, 0.0339, 0.5751], ["O", 0.7877, 0.1229, 0.7658], ["N", 0.5593, 0.5848, 0.6086], ["N", 0.5377, 0.2006, 0.5638], ["O", 0.4454, 0.9346, 0.3506], ["O", 0.7792, 0.0989, 0.3452], ["O", 0.3155, 0.3609, 0.3614], ["Hf", 0.8097, 0.9589, 0.3932], ["Hf", 0.6188, 0.0988, 0.3797], ["N", 0.162, 0.4404, 0.8163], ["N", 0.0013, 0.6663, 0.3653], ["O", 0.9836, 0.6156, 0.848], ["O", 0.2111, 0.8671, 0.6574], ["N", 0.913, 0.3987, 0.3363], ["O", 0.541, 0.2, 0.3383], ["Hf", 0.7954, 0.4462, 0.8142], ["N", 0.2152, 0.7003, 0.772], ["O", 0.609, 0.9983, 0.884], ["O", 0.277, 0.6388, 0.3409], ["Y", 0.1548, 0.1696, 0.4075], ["N", 0.1029, 0.2736, 0.6121], ["O", 0.2821, 0.7999, 0.4321], ["Hf", 0.0047, 0.8673, 0.3392], ["Hf", 0.0267, 0.9591, 0.513], ["O", 0.9219, 0.1623, 0.2457], ["N", 0.611, 0.4625, 0.4124], ["O", 0.8405, 0.3022, 0.8462], ["N", 0.9096, 0.9604, 0.5781], ["Hf", 0.3448, 0.8947, 0.7362], ["Hf", 0.8319, 0.5392, 0.6847], ["O", 0.3641, 0.1901, 0.4074], ["Hf", 0.5143, 0.2912, 0.7333], ["O", 0.4357, 0.8414, 0.6715], ["Hf", 0.8192, 0.4804, 0.3816], ["O", 0.7194, 0.5585, 0.8542], ["O", 0.6916, 0.5067, 0.7474], ["O", 0.8634, 0.7777, 0.2767], ["O", 0.6771, 0.6758, 0.5072], ["O", 0.5995, 0.8348, 0.5499], ["O", 0.0438, 0.2954, 0.7261], ["Hf", 0.5419, 0.4002, 0.6005], ["O", 0.4433, 0.6391, 0.4546], ["O", 0.724, 0.8513, 0.8442], ["O", 0.147, 0.1588, 0.4939], ["O", 0.0068, 0.1257, 0.8383], ["O", 0.2471, 0.4299, 0.5273], ["N", 0.6068, 0.2688, 0.8001], ["O", 0.7283, 0.4337, 0.5365], ["N", 0.1245, 0.926, 0.4202], ["O", 0.9369, 0.5195, 0.4605], ["Hf", 0.617, 0.6388, 0.431], ["Hf", 0.8981, 0.3088, 0.4651], ["O", 0.2918, 0.481, 0.7114], ["N", 0.6173, 0.9229, 0.4268], ["N", 0.3447, 0.63, 0.5935], ["Hf", 0.4946, 0.3445, 0.3486], ["O", 0.4931, 0.0681, 0.4493], ["Y", 0.1762, 0.6088, 0.8616], ["Hf", 0.3237, 0.9949, 0.3946], ["Hf", 0.2419, 0.2593, 0.5616], ["N", 0.7685, 0.1396, 0.509], ["Hf", 0.3478, 0.5085, 0.3138], ["Hf", 0.9704, 0.2599, 0.3294], ["N", 0.7668, 0.1395, 0.6286], ["N", 0.9893, 0.0382, 0.3453], ["O", 0.14, 0.4127, 0.2915], ["O", 0.0819, 0.6585, 0.2449], ["Hf", 0.4361, 0.7686, 0.3935], ["Hf", 0.5287, 0.8055, 0.8289], ["O", 0.0153, 0.2714, 0.4113], ["N", 0.9319, 0.5021, 0.7464], ["O", 0.1479, 0.5822, 0.6557], ["O", 0.4384, 0.4571, 0.8699], ["Hf", 0.0461, 0.7402, 0.7821], ["Y", 0.3677, 0.0728, 0.6173], ["Hf", 0.1224, 0.5133, 0.7317], ["O", 0.4001, 0.9186, 0.5575], ["Y", 0.4702, 0.6588, 0.6758], ["Hf", 0.6544, 0.1271, 0.8176], ["O", 0.8628, 0.688, 0.6091], ["O", 0.7113, 0.4932, 0.3161], ["Hf", 0.7251, 0.2833, 0.5978], ["Y", 0.5487, 0.2828, 0.4798], ["Hf", 0.1398, 0.4692, 0.5864], ["O", 0.9842, 0.764, 0.5066], ["O", 0.4415, 0.3833, 0.5255], ["O", 0.2119, 0.9559, 0.3158], ["N", 0.5193, 0.6611, 0.7748], ["O", 0.9006, 0.4722, 0.6187], ["O", 0.9631, 0.8493, 0.8113], ["N", 0.5182, 0.9461, 0.7783], ["O", 0.2164, 0.9308, 0.7822], ["Hf", 0.0866, 0.5747, 0.3142], ["Hf", 0.3546, 0.4663, 0.7969], ["Hf", 0.9742, 0.2564, 0.8043], ["O", 0.9266, 0.737, 0.7158], ["O", 0.7888, 0.7649, 0.3808], ["O", 0.97, 0.3536, 0.541], ["Hf", 0.4441, 0.5853, 0.5375], ["O", 0.7309, 0.2884, 0.4237], ["Hf", 0.6829, 0.6473, 0.3044], ["N", 0.356, 0.2778, 0.6349], ["O", 0.4379, 0.0985, 0.7051], ["O", 0.1192, 0.6445, 0.5505], ["O", 0.4914, 0.4766, 0.2789], ["Hf", 0.9139, 0.5874, 0.5521], ["O", 0.3845, 0.699, 0.8802], ["H", 0.9, 0.0685, 0.2471], ["H", 0.0078, 0.6669, 0.2309], ["H", 0.9855, 0.2038, 0.2155], ["H", 0.2543, 0.9444, 0.2834], ["H", 0.8104, 0.9305, 0.8529], ["H", 0.6217, 0.5095, 0.8622], ["H", 0.6792, 0.0123, 0.9099], ["H", 0.4439, 0.5232, 0.8962]]}, "definitions": "The barrier for holes is the channel's valence edge less the insulator's, and that for electrons is the insulator's conduction edge less the channel's. By our own rule, the glass's valence edge passes over one filled level for every 20 anions, which in oxides usually puts it 0.2 to 0.7 eV under the highest, and with nitrogen can put it further. Its conduction edge passes over up to as many empty levels that are spread over fewer than ten atoms.", "run_times": ["r²SCAN and HSE06 on the channel in our DFT code, 2 runs (3 to 12 atoms): 24 to 45 s each on 16 vCPUs (AMD EPYC, Intel Xeon).", "melt, quench and vibrations of the glass with PET-MAD, 6 runs (106 atoms): 1,800 to 2,693 s each on 4 vCPUs (AMD EPYC).", "r²SCAN relaxation of the glass in our DFT code, 6 runs (106 atoms): 135 to 585 s each on 16 vCPUs (AMD EPYC).", "levels of the glass in our DFT code, once with HSE06 and twice with dielectric-dependent PBE0, 6 runs (106 atoms): 565 to 1,145 s each on 16 vCPUs (AMD EPYC).", "melt and quench of the film with PET-MAD, 16 runs (131 atoms): 1,920 to 2,799 s each on 4 vCPUs (AMD EPYC).", "relaxation of the sheet on the film with PET-MAD and D3, 16 runs (167 atoms): 515 to 703 s each on 4 vCPUs (AMD EPYC).", "r²SCAN+rVV10 relaxation of the stack in our DFT code, 16 runs (167 atoms): 125 to 230 s each on 16 vCPUs (AMD EPYC)."]}